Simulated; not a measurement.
{"material": "amorphous As₁₁Sb₁₀Se₇₉", "family": "selector and phase-change alloys", "design": {"base": "Se", "second": "Sb", "second_percent": 10, "third": "As", "third_percent": 11, "fourth": null, "fourth_percent": 0}, "nominal_atomic_percent": {"As": 11.0, "Sb": 10.0, "Se": 79.0}, "method": "One cell of this glass. A learned potential (a NEP) made a melt of about 100 atoms at 1400 K. The DFT code then cooled it on r²SCAN+rVV10's own forces, from 1200 to 300 K at 14 K/ps under 0.3 GPa, at Γ, with large-core PAW datasets, a cutoff of 300 eV, a smearing of 0.15 eV, steps of 10 fs and a loose convergence of the electrons. It then relaxed the atoms and the volume at 0 K, with its usual datasets. One cell's values scatter about the glass's. The load was chosen to bring six trial glasses near their measured densities when a learned potential cooled them. So fast a quench leaves more disorder than a real glass has, and the composition may really crystallise or unmix. The DFT code calculated the cells in r²SCAN+rVV10 at Γ, without spin. A cell counts as relaxed if no force is over 0.15 eV/Å. A learned potential proposes how the ions follow a strain or a field, and directions in which it slides are pinned. That can leave one cell's modulus a fifth too high. The moduli are Voigt's averages, an upper bound. Neighbours are counted within 0.4 Å of the sum of their covalent radii but not across four-membered rings, and their means are over the atoms. The mean bond length averages each kind of bond's median. The formation energy is from the elements' crystals, in the same build and at the same cutoff but on their own k-meshes, with no correction. The electrons' responses are plain r²SCAN's. ε∞ and the Born charges are by perturbation theory, on a shifted 2×2×2 mesh. The spectrum is the DFT code's, of independent electrons on a 2×2×2 mesh, with the empty bands raised by HSE06's shift. Tauc's line is fitted where α is 100,000 to 400,000 per cm. The index is at 1550 nm, from that spectrum alone. The index leaves out the defects' absorption, below the Tauc gap or under 0.25 eV in r²SCAN. From that cut up to the foot of the range of Tauc's fit, or to 0.2 eV above the cut if that is higher, ε₂ is capped by a curve of Tauc's form, (1 − cut/E)², which is scaled to meet the spectrum there, so that ε₂ falls to zero with no step. That shape is a choice. The cut, and the share of ε₂ that the cap keeps, are the whole glass's. A nearly gapless cell's index can be a fifth from the others'. In plain r²SCAN this cell's gap is 1.31 eV at Γ, but 1.09 eV on the spectrum's mesh, so a gap at Γ overstates its band gap.", "check_against_measurements": "None of these values has been checked against measurements.", "atoms_in_the_cell": {"As": 10, "Sb": 10, "Se": 77}, "density_g_per_cm3": 4.462, "youngs_modulus_gpa": null, "mean_coordination": 2.206, "mean_bond_length_angstrom": 2.448, "formation_energy_ev_per_atom": -0.013, "static_dielectric_constant": 11.378, "refractive_index": 2.793, "tauc_gap_ev": 1.431, "bulk_modulus_gpa": null, "shear_modulus_gpa": null, "electronic_dielectric_constant": 7.899, "hse06_gap_between_levels_at_gamma_ev": 1.803, "failures": [], "structure_relaxed_by_dft": {"cubic_cell_side_angstrom": 14.414, "positions_angstrom": {"As": [[5.443, 2.271, 0.794], [10.974, 2.665, 9.584], [0.678, 11.704, 4.24], [3.958, 5.289, 11.168], [2.642, 12.992, 7.656], [13.473, 13.56, 8.215], [6.803, 11.917, 2.527], [10.549, 12.889, 3.211], [8.714, 11.719, 9.87], [1.044, 11.354, 11.729]], "Sb": [[2.996, 8.395, 9.719], [14.362, 9.221, 2.042], [6.188, 6.887, 8.624], [6.445, 13.67, 13.861], [9.235, 9.457, 12.942], [2.929, 11.379, 0.291], [8.892, 4.165, 2.847], [7.775, 1.466, 10.286], [8.068, 1.848, 5.496], [13.961, 5.115, 10.565]], "Se": [[2.14, 13.161, 12.882], [11.601, 3.739, 7.448], [3.642, 6.945, 4.677], [5.385, 7.563, 0.441], [6.444, 2.862, 8.537], [1.214, 0.386, 3.376], [0.829, 0.028, 6.923], [9.081, 1.598, 3.1], [5.68, 3.348, 2.983], [11.039, 10.588, 2.531], [0.82, 8.129, 8.238], [14.353, 1.925, 10.417], [12.25, 11.909, 13.244], [5.814, 6.856, 11.242], [10.673, 6.54, 0.216], [3.618, 0.869, 10.059], [11.406, 13.382, 11.73], [14.389, 11.79, 1.843], [9.822, 0.627, 8.882], [6.485, 13.024, 9.495], [8.13, 4.425, 5.326], [11.964, 6.42, 3.275], [5.11, 3.423, 12.162], [2.99, 10.914, 10.357], [6.548, 6.973, 2.378], [8.271, 12.236, 0.62], [11.574, 7.324, 8.406], [11.72, 6.512, 10.578], [13.641, 0.652, 14.007], [2.565, 5.787, 13.095], [13.226, 6.406, 5.237], [0.701, 2.384, 0.27], [12.091, 4.972, 13.582], [7.097, 13.29, 7.244], [11.408, 10.673, 9.797], [11.47, 4.119, 3.132], [7.556, 1.601, 14.281], [11.717, 1.482, 0.628], [11.952, 9.755, 11.812], [2.971, 10.878, 3.835], [1.554, 10.965, 6.928], [14.123, 9.555, 4.624], [14.248, 13.965, 10.492], [14.037, 1.945, 4.0], [9.047, 12.874, 11.97], [4.962, 9.116, 8.151], [4.421, 1.7, 8.022], [11.029, 10.933, 6.61], [0.82, 5.436, 4.486], [5.213, 13.647, 1.772], [5.604, 11.958, 6.014], [5.604, 8.15, 4.191], [2.352, 1.311, 1.467], [5.633, 4.478, 14.234], [10.271, 5.642, 7.346], [9.112, 9.298, 2.805], [0.588, 5.794, 8.314], [9.446, 8.298, 4.945], [8.93, 6.874, 13.062], [5.016, 10.667, 13.07], [5.567, 1.661, 4.59], [0.745, 3.348, 5.523], [2.561, 9.046, 2.344], [3.787, 13.376, 5.543], [4.415, 5.073, 5.834], [8.357, 12.8, 4.174], [6.507, 9.675, 0.167], [4.041, 5.476, 8.128], [14.043, 11.169, 8.348], [0.726, 6.872, 12.071], [1.376, 9.69, 13.486], [10.835, 2.973, 13.45], [7.915, 9.595, 10.739], [11.24, 13.045, 5.567], [9.03, 3.832, 10.293], [2.162, 2.291, 11.236], [8.864, 9.991, 6.46]]}}, "notes_on_the_results": {"why_null": "Values of youngs_modulus_gpa, bulk_modulus_gpa and shear_modulus_gpa that aren't known to be sound are left out."}, "run_times": ["melt and quench on a learned NEP in LAMMPS, and an anneal on PET-MAD-S 1.6, of which only 4 hot melts are used here, 6 runs (97 to 103 atoms): 738 to 818 s each on 4 vCPUs (Intel Xeon).", "r²SCAN+rVV10 dynamics in the DFT code, for one of a quench's four stages, 16 runs (97 to 103 atoms): 183 to 338 s each on one H100.", "r²SCAN+rVV10 relaxation, 4 runs (97 to 103 atoms): 164 to 441 s each on 8 vCPUs (AMD EPYC, Intel Xeon).", "r²SCAN optical spectrum and HSE06 levels in the DFT code, 4 runs (97 to 103 atoms): 192 to 258 s each on 16 vCPUs (AMD EPYC).", "r²SCAN+rVV10 elastic constants in the DFT code, with the ions' moves proposed by the learned potential PET-MAD-S 1.6, 4 runs (97 to 103 atoms): 162 to 627 s each on 16 vCPUs (AMD EPYC, Intel Xeon).", "r²SCAN response to a field in the DFT code, 4 runs (97 to 103 atoms): 21 to 25 s each on one H100.", "r²SCAN+rVV10 force constants in the DFT code, along moves proposed by the learned potential PET-MAD-S 1.6, 4 runs (97 to 103 atoms): 165 to 867 s each on 16 vCPUs (AMD EPYC, Intel Xeon)."]}